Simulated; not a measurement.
{"film": "amorphous Ga–Zn oxide (Ga:Zn = 1:5)", "defect": "one H in an oxygen vacancy", "method": "Plane-wave PAW DFT in VASP 6.6.1, with the potentials In_d, Ga_d_GW, Zn, O and H, at 450 eV, in a periodic amorphous cell of about 72 metal atoms, made self-consistent at the one k-point (¼, ¼, ¼). Each run begins with a rough one in PBEsol, which in a charged cell gives a BRMIX warning, as it starts from neutral atoms. Every run is a single point at a structure that r²SCAN relaxed in our DFT code, in a cell that a learned potential had quenched. A defect's structure is a minimum from a search about one site. It needn't be the lowest there, nor its charge the stable one. The cell has one defect for about 100 O, and a uniform background cancels any charge. Its O are matched to the perfect film's by the least movement, which also names any vacant site, and a distance from the defect is from the nearest of that site and its H. r²SCAN and LAK are meta-GGAs, and HSE06 is a screened hybrid. A quadrupole coupling, as NMR sees it, is C_Q = eQV_zz/h, where V_zz is the largest principal value in size of the electric field gradient at the nucleus, with the atoms at rest and no spin. η is that tensor's asymmetry, from 0 to 1, and near 1 the sign of C_Q means little. Q is 2.85783 for ²H, −25.58 for ¹⁷O, 772 for ¹¹⁵In, 107 for ⁷¹Ga and 122 for ⁶⁷Zn, in mb (Pyykkö, Mol. Phys. 116, 1328, 2018), the last good to 8%. The cores are frozen, so their polarisation is left out. The atoms described are any H, any hydroxyl's O, the nearest metal to any H on metal and, where electrons are trapped, the nearby metal or pair of metals whose spheres gain most s electrons in r²SCAN. Beside an H, those must also match the metals that hold the electrons in our DFT code. If that leaves no O or no metal, the most changed one is added, which is that within 4 Å whose 1s level the defect moves most, up or down. In, Ga and Zn count as bonded to O within 2.65, 2.35 and 2.5 Å, and to H within 2.45, 2.2 and 2.25, and H to O within 1.3.", "film's_making": "The film is modelled by 7 cubic, periodic and stoichiometric cells of 150 atoms, with no surface and no hydrogen of their own. A learned potential cooled each from a melt, at 30 K/ps from 1,900 to 700 K, at no pressure. Most compositions were cooled more slowly, but those like this one then tend to crystallise. 1 more of this film's cells was dropped for beginning to crystallise. r²SCAN relaxed the cells to zero pressure, though a cube keeps a shear stress of about 1 GPa, and aged them: it put a vacancy (neutral, and +2) or a proton at each O, or a hydride beside each metal atom, relaxed, undid that and relaxed again, and kept any form that was over 0.04 eV lower with no O–O or metal–metal bond. A wider search can still find lower ones. A sputtered or ALD film isn't made so, and its structure may differ.", "known_errors": "Against PySCF's r²SCAN with all electrons in 11 small molecules, the gradients at In, Ga and Zn were on average 10 to 12% too small with the usual potentials, and 2 to 4% with semicore ones, which free the next s and p shells. With either they were about 4% too small at O, and 3% too large at H. In four cells of amorphous InGaZnO₄, semicore potentials raised In's by 10%, Ga's by 9% and Zn's by 4%. No value here is corrected for that. In five defects' cells with the usual potentials, a cutoff of 600 eV or four k-points moved an element's in r²SCAN by under 1% on average. No larger cell was tried, and no second code has repeated a film.", "lab_check": "Against seven measured couplings of Zn, Ga and O in crystalline oxides and hydroxides, r²SCAN's median miss was 20%, which misses our bar of 15%, LAK's 20% and HSE06's 18%. r²SCAN's were 20 to 26% too small at three Ga, 43% at the one Zn, and up to 17% too large at three O. With semicore potentials, which we tried afterwards, its median miss was 18%. We found none at In or H, or in a film.", "series": "Quadrupole couplings: single H atoms in oxygen vacancies in amorphous Ga–Zn oxide (Ga:Zn = 1:5)", "cell": {"name": "cell 5, site 116", "atoms_with_no_defect": "Ga12 Zn60 O78", "side_Å": 12.34, "film's_density_g/cm³": 5.27}, "charge": "+1", "hydrogen_is": "H on metal", "metals_about_the_vacant_site_in_the_perfect_film": "GaZn3", "atoms_within_4_Å_of_the_defect_or_described_below,_by_their_numbers_in_this_cell,_xyz_in_Å": "the vacant site: -0.26 -0.34 0.01; H 149: 0.00 0.00 0.00; Zn 49: 1.20 -1.16 -0.20; Zn 68: -0.65 1.66 -0.65; Zn 21: -0.06 0.78 1.94; O 146: 0.07 2.49 0.90; O 141: 0.71 -3.01 0.32; O 126: -2.02 0.66 2.14; O 96: 1.41 -1.48 -2.13; O 108: -0.40 1.52 -2.52; O 136: 1.19 -0.54 2.72; Ga 1: -1.09 -3.26 0.10; O 122: -1.80 -2.60 -1.48; O 114: 2.99 -0.69 0.57; O 78: -2.05 -2.53 1.45; Zn 24: 0.84 0.16 -3.22; Zn 25: -3.11 -0.93 1.78; O 98: -2.56 2.18 -0.55; Zn 60: -0.49 -2.20 -2.86; Zn 57: 3.37 1.23 0.83; Zn 23: -3.61 -1.85 -1.27; Zn 28: -2.82 2.33 1.42; Zn 34: -3.86 0.81 -1.04; Zn 66: -2.02 0.65 -3.37; Ga 7: 2.89 -1.17 2.42", "nuclei": [{"nucleus": "²H of atom 149", "is": "an H on metal", "neighbours_(and_how_many_O_each_metal_has)": "Zn at 1.68 Å (3 O), Zn at 1.90 Å (3 O), Zn at 2.09 Å (4 O); nearest O at 2.65 and 2.95 Å", "C_Q_MHz": {"r²SCAN": 0.053, "LAK": 0.054, "HSE06": 0.055}, "η": {"r²SCAN": 0.29, "LAK": 0.3, "HSE06": 0.3}}, {"nucleus": "¹⁷O of atom 78", "is": "the most changed O within 4 Å", "neighbours_(and_how_many_O_each_metal_has)": "Ga at 1.81 Å (4 O), Zn at 1.95 Å (4 O), Zn at 1.95 Å (4 O)", "from_the_defect_Å": 3.18, "in_the_perfect_film": "Ga at 1.82 Å (4 O), Zn at 1.99 Å (4 O), Zn at 2.07 Å (4 O), Zn at 2.10 Å (4 O)", "moved_from_there_Å": 0.11, "in_the_perfect_film_in_r²SCAN": {"C_Q_MHz": 3.66, "η": 0.32}, "C_Q_MHz": {"r²SCAN": -5.42, "LAK": -5.17, "HSE06": -5.59}, "η": {"r²SCAN": 0.99, "LAK": 0.95, "HSE06": 0.99}}, {"nucleus": "⁶⁷Zn of atom 49", "is": "the nearest metal to an H on metal", "neighbours": "O at 1.97, 1.98 and 2.00 Å; H at 1.68 Å; nearest metal Ga at 3.12 Å", "from_the_defect_Å": 1.68, "in_the_perfect_film": "O at 1.90, 1.93, 2.01 and 2.03 Å; nearest metal Ga at 2.63 Å", "moved_from_there_Å": 0.35, "in_the_perfect_film_in_r²SCAN": {"C_Q_MHz": 17.9, "η": 0.96}, "C_Q_MHz": {"r²SCAN": -3.9, "LAK": -3.9, "HSE06": -4.1}, "η": {"r²SCAN": 0.56, "LAK": 0.65, "HSE06": 0.62}}], "other_atoms_within_4_Å": {"columns": "the atom (and its neighbours), its distance from the defect in Å, C_Q in MHz in the perfect film in r²SCAN, the same here in r²SCAN, LAK and HSE06, and η here in r²SCAN", "rows": ["Zn 68 (3 O and 1 H, was 4 O) 1.90 -22.0 33.3 33.5 33.8 0.80", "Zn 21 (4 O and 1 H, was 5 O) 2.09 -12.5 17.3 17.6 17.6 0.75", "O 146 (GaZn2) 2.65 -3.88 4.46 4.16 4.61 0.81", "O 141 (GaZn2) 2.86 2.85 2.86 2.65 2.99 0.90", "O 126 (Zn4) 2.94 1.01 -0.67 -0.58 -0.73 0.36", "O 96 (GaZn3) 2.95 -3.91 -3.97 -3.82 -4.08 0.74", "O 108 (Zn4) 2.97 -1.14 -1.32 -1.30 -1.35 0.72", "O 136 (GaZn2) 3.01 -4.94 -4.63 -4.42 -4.79 0.78", "Ga 1 (4 O) 3.04 -13.7 24.6 24.7 25.7 0.25", "O 122 (GaZn3) 3.11 2.80 2.20 2.04 2.26 0.34", "O 114 (GaZn3) 3.12 -1.65 0.83 -0.83 -0.88 0.98", "Zn 24 (4 O) 3.34 24.2 20.8 21.1 21.1 0.92", "Zn 25 (4 O) 3.41 16.7 19.4 19.9 19.6 0.30", "O 98 (Zn4) 3.41 -1.84 -1.58 -1.47 -1.61 0.28", "Zn 60 (4 O) 3.43 29.1 31.7 32.2 32.2 0.50", "Zn 57 (4 O) 3.68 19.3 -17.2 -17.4 -17.9 0.97", "Zn 23 (4 O) 3.89 16.4 17.7 18.0 18.1 0.76", "Zn 28 (4 O) 3.93 -18.1 -15.9 -16.1 -16.6 0.51", "Zn 34 (4 O) 3.93 19.2 18.8 18.9 18.9 0.76", "Zn 66 (4 O) 3.94 31.9 31.0 31.5 31.3 0.24", "Ga 7 (4 O) 3.95 -16.5 -17.8 -17.8 -18.7 0.47"]}, "run_times": ["r²SCAN ground state, with core levels and field gradients, in VASP, 2 runs (150 atoms): 271 to 395 s each on 16 vCPUs (AMD EPYC).", "LAK ground state, with core levels and field gradients, in VASP (150 atoms): 482 s on 16 vCPUs (Intel Xeon).", "HSE06 ground state, with core levels and field gradients, in VASP (150 atoms): 2,430 s on 16 vCPUs (AMD EPYC)."]}